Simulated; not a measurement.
{"series": "Core levels after adsorption of Cl2 on monoclinic ZrO₂(-111)", "what_changes": "how the surface is ended", "about": "These values are gathered from the members' own records, and the series may have further members that aren't given here. A pair of members is compared in the methods that have both. The methods disagree on it if two put it in opposite orders, each by more than any stated margin, and it's otherwise too close to tell if one is within that margin. Signs are counted likewise. A percentage is null where the mean size is within the margin. Agreement between methods doesn't show that they're right.", "quantities": [{"quantity": "Cl 2p3/2 binding energy from the clean face's vacuum level, in eV", "methods_and_checks": ["Plane-wave PAW DFT in VASP 6.6.1, as the difference of total energies with and without a core hole, corrected on a surface for the hole's periodic images. Each functional takes the same structure, which r²SCAN+rVV10 in our DFT code relaxed, mostly from a learned potential's proposal. Each element's binding energies are tied to one measured line, so the functionals' agreement on their size shows little, and it's their changes between members that test them. The runs have a frozen core, and on our test molecules r²SCAN's 2p shifts of Al, Si, P and S were on average 6 to 7% larger than all-electron PySCF's, by up to 0.6 eV, and some metals' were off by as large a share or more. A small shift whose initial- and final-state parts nearly cancel can be off by a larger one. A member with unlike atoms of an element gives the sort that its note names. Unless the quantity names an element, that atom can be of another element from one member to the next, as the one that binds comes first. Outside metals each face has its own zero, its vacuum level, so a change of binding energy between faces includes that of their potentials, and spectra wouldn't show it as it stands. Members can differ in their site and coverage, and their own records have the known errors."], "members": [{"member": "bare monoclinic ZrO₂(-111)", "note": "2p3/2 of Cl in Cl2, bonded to Cl, and to Zr of the surface; its own record has a doubt; its sort is unchecked against measurements. Its energy was slow to settle, probably as electrons drifted into a level that the hole pulls down, so every functional's value may include some or all of that transfer.", "r²SCAN": 206.09, "HSE06": 206.47, "PBEsol": 206.05}, {"member": "hydroxylated monoclinic ZrO₂(-111), with 4.5 bridging OH per nm²", "note": "2p3/2 of Cl in Cl2, bonded to Cl, and to O and Zr of the surface; its own record has a doubt; its sort is unchecked against measurements. Its energy was slow to settle, probably as electrons drifted into a level that the hole pulls down, so every functional's value may include some or all of that transfer.", "r²SCAN": 205.09, "HSE06": 205.47, "PBEsol": 205.08}], "agreement": {"margin": 0.1, "all methods": {"on_each_member's_sign": {"agree": 2, "disagree": 0}, "on_each_pair's_order": {"agree": 1, "disagree": 0}}, "HSE06 against r²SCAN": {"on_each_member's_sign": {"agree": 2, "disagree": 0}, "on_each_pair's_order": {"agree": 1, "disagree": 0}, "mean_difference": 0.38, "mean_absolute_difference_as_percent_of_the_mean_size": 0.2, "mean_absolute_difference_in_changes_between_members_as_percent_of_their_mean_size": 0.0}, "PBEsol against r²SCAN": {"on_each_member's_sign": {"agree": 2, "disagree": 0}, "on_each_pair's_order": {"agree": 1, "disagree": 0}, "mean_difference": -0.025, "mean_absolute_difference_as_percent_of_the_mean_size": 0.0, "mean_absolute_difference_in_changes_between_members_as_percent_of_their_mean_size": 3.0}}}, {"quantity": "shift from free Cl2's Cl bonded to Cl, in eV", "methods_and_checks": ["Plane-wave PAW DFT in VASP 6.6.1, as the difference of total energies with and without a core hole, corrected on a surface for the hole's periodic images. Each functional takes the same structure, which r²SCAN+rVV10 in our DFT code relaxed, mostly from a learned potential's proposal. Each element's binding energies are tied to one measured line, so the functionals' agreement on their size shows little, and it's their changes between members that test them. The runs have a frozen core, and on our test molecules r²SCAN's 2p shifts of Al, Si, P and S were on average 6 to 7% larger than all-electron PySCF's, by up to 0.6 eV, and some metals' were off by as large a share or more. A small shift whose initial- and final-state parts nearly cancel can be off by a larger one. A member with unlike atoms of an element gives the sort that its note names. Unless the quantity names an element, that atom can be of another element from one member to the next, as the one that binds comes first. Outside metals each face has its own zero, its vacuum level, so a change of binding energy between faces includes that of their potentials, and spectra wouldn't show it as it stands. Members can differ in their site and coverage, and their own records have the known errors."], "members": [{"member": "bare monoclinic ZrO₂(-111)", "note": "2p3/2 of Cl in Cl2, bonded to Cl, and to Zr of the surface; counted from free Cl2's Cl bonded to Cl; its own record has a doubt; its sort is unchecked against measurements. Its energy was slow to settle, probably as electrons drifted into a level that the hole pulls down, so every functional's value may include some or all of that transfer.", "r²SCAN": -1.83, "HSE06": -1.42, "PBEsol": -1.86}, {"member": "hydroxylated monoclinic ZrO₂(-111), with 4.5 bridging OH per nm²", "note": "2p3/2 of Cl in Cl2, bonded to Cl, and to O and Zr of the surface; counted from free Cl2's Cl bonded to Cl; its own record has a doubt; its sort is unchecked against measurements. Its energy was slow to settle, probably as electrons drifted into a level that the hole pulls down, so every functional's value may include some or all of that transfer.", "r²SCAN": -2.83, "HSE06": -2.42, "PBEsol": -2.83}], "agreement": {"margin": 0.1, "all methods": {"on_each_member's_sign": {"agree": 2, "disagree": 0}, "on_each_pair's_order": {"agree": 1, "disagree": 0}}, "HSE06 against r²SCAN": {"on_each_member's_sign": {"agree": 2, "disagree": 0}, "on_each_pair's_order": {"agree": 1, "disagree": 0}, "mean_difference": 0.41, "mean_absolute_difference_as_percent_of_the_mean_size": 17.6, "mean_absolute_difference_in_changes_between_members_as_percent_of_their_mean_size": 0.0}, "PBEsol against r²SCAN": {"on_each_member's_sign": {"agree": 2, "disagree": 0}, "on_each_pair's_order": {"agree": 1, "disagree": 0}, "mean_difference": -0.015, "mean_absolute_difference_as_percent_of_the_mean_size": 0.6, "mean_absolute_difference_in_changes_between_members_as_percent_of_their_mean_size": 3.0}}}, {"quantity": "shift from the substrate's own line, of a surface atom that the species has changed, in eV", "methods_and_checks": ["Plane-wave PAW DFT in VASP 6.6.1, as the difference of total energies with and without a core hole, corrected on a surface for the hole's periodic images. Each functional takes the same structure, which r²SCAN+rVV10 in our DFT code relaxed, mostly from a learned potential's proposal. Each element's binding energies are tied to one measured line, so the functionals' agreement on their size shows little, and it's their changes between members that test them. The runs have a frozen core, and on our test molecules r²SCAN's 2p shifts of Al, Si, P and S were on average 6 to 7% larger than all-electron PySCF's, by up to 0.6 eV, and some metals' were off by as large a share or more. A small shift whose initial- and final-state parts nearly cancel can be off by a larger one. A member with unlike atoms of an element gives the sort that its note names. Unless the quantity names an element, that atom can be of another element from one member to the next, as the one that binds comes first. Outside metals each face has its own zero, its vacuum level, so a change of binding energy between faces includes that of their potentials, and spectra wouldn't show it as it stands. Members can differ in their site and coverage, and their own records have the known errors."], "members": [{"member": "bare monoclinic ZrO₂(-111)", "note": "3d5/2 of surface Zr bonded to 6 O, and to Cl of the species; its sort is unchecked against measurements", "r²SCAN": 0.01, "HSE06": 0.02, "PBEsol": -0.01}, {"member": "hydroxylated monoclinic ZrO₂(-111), with 4.5 bridging OH per nm²", "note": "3d5/2 of surface Zr bonded to 6 O, and to Cl of the species; its sort is unchecked against measurements", "r²SCAN": -0.23, "HSE06": -0.24, "PBEsol": -0.21}], "agreement": {"margin": 0.1, "all methods": {"on_each_member's_sign": {"agree": 1, "disagree": 0, "too_close_to_tell": 1}, "on_each_pair's_order": {"agree": 1, "disagree": 0}}, "HSE06 against r²SCAN": {"on_each_member's_sign": {"agree": 1, "disagree": 0, "too_close_to_tell": 1}, "on_each_pair's_order": {"agree": 1, "disagree": 0}, "mean_difference": 0.0, "mean_absolute_difference_as_percent_of_the_mean_size": 8.3, "mean_absolute_difference_in_changes_between_members_as_percent_of_their_mean_size": 8.3}, "PBEsol against r²SCAN": {"on_each_member's_sign": {"agree": 1, "disagree": 0, "too_close_to_tell": 1}, "on_each_pair's_order": {"agree": 1, "disagree": 0}, "mean_difference": 0.0, "mean_absolute_difference_as_percent_of_the_mean_size": 16.7, "mean_absolute_difference_in_changes_between_members_as_percent_of_their_mean_size": 16.7}}}]}